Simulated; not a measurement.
{"formula": "La2MnZrS6", "space_group": "P2_1/c", "property": "lattice thermal conductivity", "of": {"temperature_K": 600}, "method": {"name": "the phonons' Boltzmann equation with three-phonon, four-phonon and isotope scattering but none by spins, and wave-like tunnelling between branches, on forces from r²SCAN", "program": "The DFT code, phono3py 4.13 and FourPhonon 1.3, with our own scripts for the force constants", "known_error": "In our test of r²SCAN near 300 K on 7 crystals with such strongly damped phonons, it was typically a factor of 1.4 from the measured value, and mostly too low. None of those was a metal or a magnet, or held hydrogen."}, "notes": ["The crystal is taken as perfectly ordered, and any mixing of its elements on one kind of site, as in a solid solution, would usually lower the conductivity, and greatly if their masses differ widely.", "The conductivity is a mean over directions, for the perfect lattice as it is at 0 K, whether or not that survives to this temperature.", "The force constants were fitted to the forces in 36 randomly displaced supercells, with Born charges found by perturbation theory with PBEsol+U, on the crystal as relaxed in that, with a U of 3.9 eV on Mn.", "The strongest bonds set the cubic forces' share, which says little of a loosely held atom.", "The carriers' medians are weighted by the heat that each mode carries, and that of the free path needn't be the product of the other two. These medians follow whichever modes still carry the heat, so more scattering can raise them.", "Branches are counted from the lowest at each wavevector.", "The phonons' mesh has 315 wavevectors, and a listed mode's share of the heat is that of all its equivalent wavevectors together. The modes nearest Γ also stand for the longer waves that the mesh misses, so their shares, and those of the lowest frequencies, depend on the mesh. The four-phonon rates are sampled at random, so the lifetime and share of a mode that is scattered mostly that way can be far off.", "Tunnelling between branches is in the conductivity, and is left out of the shares of the heat and of the medians.", "An element's sites are numbered in the order in which the structure lists them.", "The heat capacity and the diffusivity too are the vibrations' alone.", "Wavevectors q are in the reciprocal axes of the conventional cell.", "The remaining notes are on the crystal's structure and ground state.", "r²SCAN can choose the wrong magnetic order, or give one to a crystal that really has none."], "caution": "Some of these results are doubtful; see the notes after them.", "values": {"conductivity_W_per_m_K": 0.94, "conductivity_by_axis_W_per_m_K": {"a": 0.84, "b": 0.96, "c": 0.89}, "principal_conductivities_W_per_m_K": [0.82, 0.96, 1.0], "isotopically_pure_conductivity_W_per_m_K": 0.94, "conductivity_in_100_nm_grains_W_per_m_K": 0.85, "conductivity_by_axis_within_one_100_nm_grain_W_per_m_K": {"a": 0.76, "b": 0.87, "c": 0.81}, "frequency_below_which_heat_is_carried_in_100_nm_grains_cm-1": {"50%": 46, "90%": 147}, "percent_of_heat_by_the_lowest_three_branches_in_100_nm_grains": 60, "lattice_thermal_diffusivity_mm2_per_s": 0.52, "isochoric_heat_capacity_MJ_per_m3_K": 1.79, "heat_carriers": {"median_free_path_nm": 9.6, "median_speed_km_per_s": 2.3, "median_lifetime_ps": 3.5, "percent_of_heat_capacity_that_carries_half_the_heat": 0.53}, "frequency_below_which_heat_is_carried_cm-1": {"50%": 41, "90%": 135}, "percent_of_heat_by_frequency_cm-1": {"0 to 40": 48, "40 to 60": 20, "60 to 80": 7, "80 to 100": 4, "100 to 120": 8, "120 to 140": 4, "140 to 160": 2, "160 to 180": 2, "180 to 200": 1, "over 200": 5}, "percent_of_heat_by_branch": {"1": 19, "2": 24, "3": 24, "4": 3, "5": 2, "6": 1, "7 to 60": 28}, "modes_that_carry_the_most_heat": [{"branch": 3, "at": "q = (0, 1/7, 0)", "equivalent_wavevectors": 2, "frequency_cm-1": 35, "speed_km_per_s": 5.1, "lifetime_ps": 7.9, "percent_of_heat": 4.0}, {"branch": 3, "at": "q = (1/9, 0, −1/5)", "equivalent_wavevectors": 2, "frequency_cm-1": 30, "speed_km_per_s": 4.4, "lifetime_ps": 11, "percent_of_heat": 3.8}, {"branch": 3, "at": "q = (1/9, 0, 0)", "equivalent_wavevectors": 2, "frequency_cm-1": 32, "speed_km_per_s": 4.5, "lifetime_ps": 10, "percent_of_heat": 3.8}, {"branch": 2, "at": "q = (0, 1/7, 0)", "equivalent_wavevectors": 2, "frequency_cm-1": 21, "speed_km_per_s": 3.1, "lifetime_ps": 18, "percent_of_heat": 3.5}, {"branch": 2, "at": "q = (0, 0, 1/5)", "equivalent_wavevectors": 2, "frequency_cm-1": 22, "speed_km_per_s": 3.1, "lifetime_ps": 17, "percent_of_heat": 3.0}, {"branch": 3, "at": "q = (1/9, 1/7, 0)", "equivalent_wavevectors": 4, "frequency_cm-1": 49, "speed_km_per_s": 4.5, "lifetime_ps": 3.7, "percent_of_heat": 2.3}, {"branch": 3, "at": "q = (0, 0, 1/5)", "equivalent_wavevectors": 2, "frequency_cm-1": 34, "speed_km_per_s": 4.5, "lifetime_ps": 6.1, "percent_of_heat": 2.2}, {"branch": 1, "at": "q = (1/9, 1/7, −1/5)", "equivalent_wavevectors": 4, "frequency_cm-1": 23, "speed_km_per_s": 2.3, "lifetime_ps": 14, "percent_of_heat": 2.2}], "heat_capacity_weighted_anharmonic_linewidth_percent_of_frequency": 7.5, "cubic_forces_at_classical_thermal_displacements_percent_of_harmonic": 26, "four_phonon_percent_of_heat_carrying_phonons_scattering": 17, "tunnelling_percent_of_conductivity": 38}, "structure": {"cell": {"a": 6.564, "b": 7.227, "c": 11.515, "beta": 123.81}, "sites": [["La", "4e", 0.2122, 0.0958, 0.7467], ["Mn", "2a", 0, 0, 0], ["Zr", "2d", 0.5, 0, 0.5], ["S", "4e", 0.1252, 0.1863, 0.4435], ["S", "4e", 0.2632, 0.6914, 0.4418], ["S", "4e", 0.3657, 0.0314, 0.2472]], "relaxed_in": "r²SCAN", "starting_structure": "a calculated one from the Alexandria database"}, "ground_state": {"method": "r²SCAN", "program": "dft", "energy_above_hull_meV_per_atom": 15, "magnetic_order": "antiferromagnetic"}, "notes_on_the_results": {"notes": ["The direction of the lowest principal value lies 20° from a.", "The forces are those of the antiferromagnetic state that was calculated, at 0 K. Its spins then have less symmetry than the crystal, so the fit averages the force constants over their domains, and misses the harmonic forces by 0.2%. Heat that the spins carry is left out, and so is their scattering of phonons. That scattering would lower the lattice's part, above all where the spins are disordered. In our test at 300 K, MnF₂, MnO and MnTe, and NiO and Fe₂O₃ with a U, came out at 0.7 to 1.4 times their measured conductivities, but Cr₂O₃ at 3.4 times.", "The conductivity would be 13% higher without four-phonon scattering, and unchanged in the relaxation-time approximation.", "Our own correction for the longest sound waves, which phono3py's mesh samples poorly, gives 11% of the conductivity.", "The grains' walls are taken to scatter every phonon. The conductivity in grains includes 0.36 W/(m K) of tunnelling, which was calculated again with the walls' scattering added to the modes' widths. The values by axis within one grain include tunnelling.", "Tunnelling isn't calculated again for the mean values without four-phonon scattering and with one isotope of each element, but is held at 0.36 W/(m K).", "By the fitted force constants, the lowest optical mode at Γ is 51 cm⁻¹, with 49% of its kinetic energy on La, 22% on S (11% on S2) and 20% on Zr; and the lowest mode of the waves that double the cell, at q = (1/2, 0, 0), is 36 cm⁻¹, with 63% of its kinetic energy on La, 22% on S (14% on S3) and 14% on Zr. Under 40 cm⁻¹ the fit can be off by tens of cm⁻¹, and can hide a weak instability. A mode can be low because its atoms are heavy, so these shares needn't show which atom is held most loosely.", "At 600 K its phonons are strongly damped. Heat then also shifts their frequencies, which is left out, and can change the value by a third or more.", "A separate calculation of its harmonic spectrum, by frozen waves, found no imaginary mode at its own wavevectors.", "The remaining notes are on the crystal's structure and ground state.", "Without a U, the gap in r²SCAN of a compound with moments on an open d shell can be several times too narrow."]}, "run_times": {"this_property": ["Drawing of randomly displaced supercells: 3 s on 4 vCPUs (AMD EPYC).", "r²SCAN single point, 40 runs (spin-polarised): from 52 s (200 atoms, 1 k-point) to 6.0 min (200 atoms, 2×2×2 k-mesh) on 16 vCPUs (AMD EPYC), summing to 74 min.", "PBEsol+U single point, 2 runs (40 atoms, spin-polarised): 16 s (12 k-points) and 39 s (48 k-points) on 16 vCPUs (AMD EPYC).", "PBEsol+U relaxation (40 atoms, 12 k-points, spin-polarised, 5 steps): 33 s on 16 vCPUs (AMD EPYC).", "PBEsol+U single point with band energies, 3 runs (40 atoms, 48 k-points, spin-polarised): from 66 s (bands at 17 k-points) to 2.2 min (bands at 103 k-points) on 16 vCPUs (AMD EPYC), summing to 5.0 min.", "PBEsol+U DFPT permittivity and Born charges with their ground state (40 atoms, 24 k-points, further k-points of its own for the field's response, spin-polarised): 9.8 min on 16 vCPUs (AMD EPYC).", "phono3py and FourPhonon, phonon Boltzmann transport with three-phonon scattering and randomly sampled four-phonon processes, after a fit of force constants to given forces (20 atoms, 315 three-phonon q-points): 6.9 min on 16 vCPUs (AMD EPYC).", "Together these used 26 vCPU-hours."]}}